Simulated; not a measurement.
{"material": "amorphous LaAlO₃", "defect": "interstitial Au", "method": "These results are calculated by density functional theory, in the hybrid HSE06 unless a key names another functional. The film is modelled by 6 periodic cells, with no surface, which were chosen from 8 for a low energy and a wide gap. First the learned potential PET-MAD-S 1.6 quenched them from the melt at about 60 K/ps, with springs to keep hot anions from pairing. r²SCAN then aged each by keeping whichever of over 100 local disturbances lowered it, and r²SCAN+rVV10 relaxed it to zero stress. Plain r²SCAN then relaxed its atoms once more. Each site is a random hollow of a cell. The film only relaxes about the defect, and isn't melted or annealed with it, so an impurity that was there during growth may be bonded otherwise. The search can move the defect by a bond or more, and to another place at each charge. Our plane-wave PAW DFT code relaxed each charge at fixed volume and spin, first in r²SCAN (500 eV) from distorted starts and from the neighbouring charges' structures, and then in HSE06 (450 eV) from the best of those, and at some sites also from the bond that two holes make in the cell with nothing added, at the k-point (¼, ¼, ¼), with Γ too for the band edges. Spin–orbit coupling and zero-point motion are left out. Charged cells have Kumagai and Oba's correction, and vertical levels that of Gake et al., both in our own code, with the film's dielectric constants from perturbation theory in r²SCAN, at Γ in one to three of its cells. A carrier that is trapped away from the defect gets a point charge of its own, even in a neutral cell. Where such a neutral has one pair and no spin, the defect's point charge is shifted by the dipole of the ions' moves. With a distant carrier the correction is rough, and can be off by more than the error stated below.", "known_error": "In our tests, mostly on vacancies, H and main-group guests in oxides and nitrides, a site's thermodynamic level in HSE06 moved by 0.05 eV in VASP at the same structures (root mean square), by 0.2 in a cell four times as large, and by 0.2 with 60% more starts, which moved a mean of six sites by 0.1. Most hardly moved, and a few by 1 eV or more. Those starts moved HSE06's vertical levels by 0.4 eV, and formation energies in both HSE06 and r²SCAN by 0.2, apart from two sites in Si₃N₄. Where we compared them, HSE06's gaps of such cells lay from about 1.5 eV under measured ones (SiO₂ and AlN) to about 1 over (Nb₂O₅), so whether a level near an edge is in a real film's gap isn't settled.", "check_against_measurements": "In HSE06, eleven vertical levels in amorphous oxides were 0.9 eV from measured absorption, photoemission and detrapping energies (root mean square), which misses our bar of 0.6, though an absorption also has the attraction that these leave out. The error in a change was 1.2 eV, against 2.1 for predicting none. HSE06's thermodynamic levels in two silicate glasses failed against redox potentials in melts: under 80% of pairs were in order, and changes were worse than predicting none. A melt compensates each charge and these cells don't, and the errors follow the defect's charge, by about 1 eV for each unit.", "definitions": "A level is the Fermi level at which two relaxed charges are equal in energy, whatever barrier lies between them. A vertical level keeps the atoms of its first charge, and has no attraction between electron and hole. Each method's edges are its own highest filled and lowest empty levels of the same cell with nothing added. They can be tail states, and they and the film's own traps can lie on the miscoordinated atoms that a fast quench leaves. U is the level at which a charge gains an electron less that at which it loses one. It is given only at sites where every carrier is on or beside the defect, and the spin on the Au changes in both steps with no bond between anions made or broken, so its mean needn't be the difference of the mean levels. A carrier counts as spread if under about half of it lies in a sphere of 15 atoms' volume. So small a cell can't hold a shallow, hydrogen-like state. A state with no unpaired electron is spin-restricted. Each method has its own state of each charge, which is the lowest that it found before any correction, except that one with a spread carrier has to be 0.7 eV lower to count, and one with a carrier trapped elsewhere 0.5 eV. Charges that weren't tried can be lower, as the film itself can trap further carriers. A bond is any contact within 0.45 Å of the covalent radii's sum that no third atom bridges at over 80°. But two cations, or two anions, that have two N or O neighbours in common count as bonded only if they share a filled orbital near the gap. Formation energies have the Fermi level at the method's own valence edge, and exchange atoms with fcc Au. They leave out what the glass itself gained, where undoing the defect shows a gain. If the Au held all the change, its formal valence would be the charge. An atom's spin or share is that in its Voronoi cell. Where a state lists contacts between the film's cations, two that have an N or O neighbour in common appear only if they share a filled orbital near the gap. A real bond can be missing from that list.", "charges_tried": ["+3", "+2", "+1", "0", "−1"], "site": "3 of 6", "place_angstrom": [1.05, 8.19, 1.07], "the_host_cells_atoms_by_number_of_bonds_in_r2scan": {"Al": {"4": 19, "5": 2}, "La": {"6": 5, "7": 14, "8": 1, "9": 1}, "O": {"3": 23, "4": 38, "5": 2}}, "structure_before_relaxing_made_from_the_r2scan_host": {"lattice_angstrom": [[11.332, 0.289, -0.009], [0.288, 11.696, -0.043], [-0.014, -0.048, 11.391]], "positions_angstrom": {"Al1": [4.22, 6.89, 7.41], "Al2": [6.36, 9.76, 7.39], "Al3": [9.14, 10.61, 2.64], "Al4": [6.61, 5.69, 11.42], "Al5": [6.02, 2.15, 4.17], "Al6": [5.39, 3.03, 1.18], "Al7": [9.27, 9.07, 5.25], "Al8": [6.73, 0.78, 8.24], "Al9": [10.69, 9.24, 0.41], "Al10": [2.46, 10.74, 2.76], "Al11": [7.41, 11.11, 5.25], "Al12": [1.83, 2.21, 9.28], "Al13": [9.64, 5.77, 4.71], "Al14": [2.27, 3.76, 0.57], "Al15": [2.52, 9.67, 0.08], "Al16": [8.37, 2.14, 6.21], "Al17": [7.69, 10.4, 10.29], "Al18": [0.33, 8.42, 3.4], "Al19": [1.83, 5.72, 2.81], "Al20": [10.42, 1.6, 8.35], "Al21": [4.08, 7.48, 1.73], "La22": [7.16, 7.53, 2.71], "La23": [0.74, 7.24, 6.71], "La24": [10.28, 5.28, 1.05], "La25": [4.07, 8.84, 4.82], "La26": [1.41, 10.44, 8.62], "La27": [11.18, 1.09, 0.65], "La28": [5.16, 8.24, 10.09], "La29": [1.58, 6.44, 10.12], "La30": [5.7, 11.02, 2.06], "La31": [7.32, 6.85, 6.57], "La32": [8.86, 7.44, 9.9], "La33": [4.57, 4.0, 8.62], "La34": [3.71, 0.55, 6.22], "La35": [1.33, 3.65, 6.16], "La36": [4.19, 0.34, 10.24], "La37": [10.05, 4.83, 7.87], "La38": [11.36, 0.13, 5.2], "La39": [4.44, 5.01, 4.81], "La40": [2.5, 2.06, 3.14], "La41": [8.19, 2.7, 10.36], "La42": [8.75, 2.63, 3.09], "O43": [0.9, 5.41, 8.15], "O44": [11.14, 5.66, 5.6], "O45": [5.4, 5.62, 7.05], "O46": [6.68, 6.4, 9.81], "O47": [0.99, 8.23, 8.74], "O48": [1.59, 5.32, 1.06], "O49": [2.4, 3.65, 10.2], "O50": [7.17, 2.9, 5.22], "O51": [5.68, 11.31, 8.11], "O52": [2.44, 10.52, 6.48], "O53": [1.12, 2.66, 1.25], "O54": [5.78, 10.42, 5.69], "O55": [2.11, 4.34, 3.9], "O56": [7.66, 9.73, 2.36], "O57": [4.38, 2.38, 4.61], "O58": [1.89, 9.23, 3.41], "O59": [7.91, 9.44, 6.34], "O60": [3.21, 10.84, 1.17], "O61": [9.77, 1.91, 5.15], "O62": [5.22, 8.37, 7.45], "O63": [3.37, 9.92, 9.95], "O64": [4.96, 8.77, 2.56], "O65": [3.75, 3.53, 1.46], "O66": [8.91, 7.47, 4.58], "O67": [0.89, 0.22, 2.89], "O68": [9.0, 2.55, 7.82], "O69": [10.5, 9.46, 2.22], "O70": [1.67, 1.52, 5.32], "O71": [3.71, 6.55, 9.04], "O72": [6.22, 3.98, 11.37], "O73": [3.38, 6.54, 3.02], "O74": [3.4, 4.09, 6.66], "O75": [10.83, 7.5, 11.33], "O76": [9.23, 0.47, 2.06], "O77": [9.17, 9.74, -0.37], "O78": [10.13, 1.41, 10.04], "O79": [1.7, 0.75, 10.23], "O80": [11.07, 11.86, 7.42], "O81": [11.04, 9.12, 5.07], "O82": [8.59, 5.1, 5.97], "O83": [5.89, 6.99, 4.61], "O84": [8.08, 6.33, 0.85], "O85": [9.42, 4.93, 10.08], "O86": [7.49, 0.6, 6.64], "O87": [9.46, 3.07, 0.93], "O88": [0.76, 9.86, 11.37], "O89": [0.43, 2.48, 8.23], "O90": [7.25, 9.23, 8.97], "O91": [6.58, 0.5, 3.95], "O92": [6.18, 2.37, 8.69], "O93": [3.1, 7.04, 6.08], "O94": [3.8, 11.29, 3.76], "O95": [7.56, 0.32, 9.71], "O96": [3.06, 8.03, 0.41], "O97": [5.42, 6.73, 0.87], "O98": [9.02, 10.65, 4.44], "O99": [5.25, 1.35, 0.69], "O100": [0.45, 6.73, 3.13], "O101": [9.46, 4.92, 3.2], "O102": [3.29, 1.79, 8.36], "O103": [9.52, 7.13, 7.76], "O104": [6.15, 10.3, -0.23], "O105": [6.32, 3.06, 2.68], "Au106": [1.05, 8.19, 1.07]}}, "gap_in_hse06_ev": 5.32, "gap_in_r2scan_ev": 4.25, "levels": [{"charges": "+3/+2", "above_valence_edge_in_hse06_ev": 1.67, "below_conduction_edge_in_hse06_ev": 3.65, "above_valence_edge_in_r2scan_ev": 0.7, "notes_on_hse06": ["Here a carrier lies mainly on the film's atoms beyond the defect's first neighbours at charge +3, in a trap that the film has anyway or that the defect made."]}, {"charges": "+2/+1", "above_valence_edge_in_hse06_ev": 0.54, "below_conduction_edge_in_hse06_ev": 4.78, "above_valence_edge_in_r2scan_ev": -0.03}, {"charges": "+1/0", "above_valence_edge_in_hse06_ev": 3.56, "below_conduction_edge_in_hse06_ev": 1.76, "above_valence_edge_in_r2scan_ev": 2.65}, {"charges": "0/−1", "above_valence_edge_in_hse06_ev": 2.91, "below_conduction_edge_in_hse06_ev": 2.41, "above_valence_edge_in_r2scan_ev": 2.05}, {"charges": "+3/+1", "above_valence_edge_in_hse06_ev": 1.11, "below_conduction_edge_in_hse06_ev": 4.22, "above_valence_edge_in_r2scan_ev": 0.34, "notes_on_hse06": ["Here a carrier lies mainly on the film's atoms beyond the defect's first neighbours at charge +3, in a trap that the film has anyway or that the defect made."]}, {"charges": "+1/−1", "above_valence_edge_in_hse06_ev": 3.24, "below_conduction_edge_in_hse06_ev": 2.09, "above_valence_edge_in_r2scan_ev": 2.35}], "vertical_levels": [{"from_charge": "+2", "to_charge": "+1", "above_valence_edge_in_hse06_ev": 2.0, "below_conduction_edge_in_hse06_ev": 3.32}, {"from_charge": "+1", "to_charge": "+2", "above_valence_edge_in_hse06_ev": -0.34, "below_conduction_edge_in_hse06_ev": 5.66, "notes_on_hse06": ["Here it lies within the valence band."]}, {"from_charge": "0", "to_charge": "+1", "above_valence_edge_in_hse06_ev": 1.83, "below_conduction_edge_in_hse06_ev": 3.49}, {"from_charge": "0", "to_charge": "−1", "above_valence_edge_in_hse06_ev": 4.27, "below_conduction_edge_in_hse06_ev": 1.05}, {"from_charge": "−1", "to_charge": "0", "above_valence_edge_in_hse06_ev": 1.63, "below_conduction_edge_in_hse06_ev": 3.69}], "u_by_charge_in_hse06_ev": {"+1": 3.02, "0": -0.65}, "states_in_hse06": [{"charge": "+3", "unpaired_electrons": 0, "carriers": "some trapped elsewhere in the film", "lowest_of_the_charges_tried_at_fermi_levels": "below 1.11 eV", "formation_energy_in_r2scan_ev": 1.29, "correction_included_in_hse06_ev": 1.54, "bonds_of_the_added_Au": "O at 1.99, O at 2.08, La at 2.87, Al at 3.01 Å", "new_bonds_between_anions": ["O45–O74 at 1.45 Å"], "trapped_pairs": [{"what": "two holes, in a new bond", "mainly_on": [{"atom": "O45", "from_the_added_atom_angstrom": 6.5, "bonds": "O at 1.45, Al at 1.85, La at 2.53, La at 2.58 Å"}, {"atom": "O74", "from_the_added_atom_angstrom": 6.8, "bonds": "O at 1.45, La at 2.39, La at 2.51, La at 2.58 Å"}]}], "other_minima": [{"uncorrected_energy_over_this_in_hse06_ev": 0.65, "unpaired_electrons": 0, "carriers": "on or beside the defect"}, {"uncorrected_energy_over_this_in_hse06_ev": 0.88, "unpaired_electrons": 0, "carriers": "on or beside the defect"}, {"uncorrected_energy_over_this_in_hse06_ev": 0.96, "unpaired_electrons": 2}], "unpaired_electrons_tried_in_either_method": [0, 2], "starts": {"HSE06": 6, "r²SCAN": 36}, "largest_force_ev_per_angstrom": 0.022, "relaxed_positions_of_atoms_that_moved_over_0.15_angstrom": {"Al2": [6.46, 9.67, 7.3], "Al4": [6.72, 5.7, 11.61], "Al5": [5.79, 2.13, 4.23], "Al8": [6.77, 0.8, 8.06], "Al9": [10.72, 9.61, 0.4], "Al11": [7.36, 11.32, 5.14], "Al13": [9.63, 5.44, 4.87], "Al15": [2.3, 10.94, -0.3], "Al16": [8.28, 2.73, 6.17], "Al19": [1.98, 5.81, 2.94], "Al21": [4.54, 7.4, 1.96], "La22": [7.56, 7.45, 2.84], "La23": [0.74, 6.96, 6.21], "La24": [10.45, 5.17, 1.17], "La26": [1.36, 10.08, 8.25], "La27": [10.96, 1.33, 0.8], "La28": [5.05, 8.37, 9.95], "La29": [1.36, 6.2, 9.79], "La30": [5.75, 10.88, 1.98], "La31": [7.41, 6.74, 6.7], "La32": [8.98, 7.41, 10.06], "La33": [4.62, 4.06, 9.07], "La34": [3.68, 0.39, 6.21], "La35": [1.86, 3.6, 6.24], "La36": [4.54, 0.46, 10.1], "La37": [10.24, 4.65, 7.99], "La38": [11.04, 0.43, 5.1], "La39": [4.86, 4.98, 4.36], "La41": [7.92, 2.31, 10.5], "La42": [8.42, 2.71, 3.04], "O43": [1.18, 5.16, 7.81], "O44": [11.17, 5.16, 5.63], "O45": [5.22, 5.43, 7.03], "O46": [6.59, 6.5, 10.07], "O47": [0.84, 7.95, 8.28], "O48": [1.72, 5.36, 1.22], "O50": [6.86, 3.11, 5.16], "O52": [2.68, 10.26, 6.4], "O53": [0.89, 2.89, 1.37], "O54": [5.93, 10.38, 5.63], "O55": [2.35, 4.39, 3.96], "O56": [7.75, 9.72, 2.23], "O57": [4.19, 2.3, 4.8], "O59": [8.0, 9.14, 6.49], "O60": [3.25, 11.09, 1.15], "O61": [9.52, 2.14, 5.03], "O62": [5.27, 8.23, 7.32], "O63": [3.25, 10.21, 9.79], "O64": [5.3, 8.73, 2.81], "O65": [3.66, 3.12, 1.23], "O66": [9.16, 7.27, 4.91], "O69": [10.56, 9.62, 2.24], "O73": [3.53, 6.64, 3.14], "O74": [4.28, 4.37, 6.73], "O75": [11.24, 7.94, 11.45], "O76": [9.21, 0.56, 2.25], "O79": [1.89, 0.87, 10.47], "O82": [8.62, 4.66, 6.14], "O83": [6.25, 6.72, 4.63], "O84": [8.34, 6.3, 0.75], "O85": [10.49, 5.46, 10.21], "O86": [7.4, 0.83, 6.44], "O87": [9.27, 3.14, 0.93], "O88": [0.58, 10.45, 11.26], "O91": [6.51, 0.6, 3.8], "O92": [6.05, 2.23, 8.83], "O95": [7.6, 0.2, 9.49], "O96": [3.9, 8.05, 0.51], "O97": [5.82, 6.28, 1.63], "O98": [8.89, 10.58, 4.49], "O99": [5.86, 1.44, 0.48], "O100": [0.63, 6.81, 3.44], "O101": [9.25, 4.97, 3.25], "O102": [3.24, 2.08, 8.28], "O103": [9.31, 6.75, 7.94], "O104": [6.13, 10.4, -0.36], "O105": [5.94, 3.18, 2.77], "Au106": [1.92, 8.07, 0.55]}}, {"charge": "+2", "unpaired_electrons": 1, "carriers": "on or beside the defect", "formation_energy_in_r2scan_ev": 1.99, "correction_included_in_hse06_ev": 0.92, "bonds_of_the_added_Au": "O at 1.97, O at 2.04, O at 2.45 Å", "atoms_with_most_spin": [{"atom": "Au106", "spin": 0.5}, {"atom": "O88", "spin": 0.17, "from_the_added_atom_angstrom": 2.5, "bonds": "Al at 1.77, Al at 1.78, La at 2.84 Å"}, {"atom": "O48", "spin": 0.16, "from_the_added_atom_angstrom": 2.5, "bonds": "Al at 1.82, Al at 1.85, Au at 2.45, La at 2.74, La at 2.94 Å"}], "other_minima": [{"uncorrected_energy_over_this_in_hse06_ev": 0.18, "unpaired_electrons": 1}, {"uncorrected_energy_over_this_in_hse06_ev": 2.47, "unpaired_electrons": 1, "carriers": "some trapped elsewhere in the film"}], "unpaired_electrons_tried_in_either_method": [1], "starts": {"HSE06": 3, "r²SCAN": 26}, "largest_force_ev_per_angstrom": 0.022, "relaxed_positions_of_atoms_that_moved_over_0.15_angstrom": {"Al4": [6.72, 5.74, 11.54], "Al5": [5.83, 2.17, 4.12], "Al8": [6.78, 0.82, 8.04], "Al9": [10.61, 9.55, 0.52], "Al11": [7.37, 11.35, 5.15], "Al12": [1.75, 2.12, 9.38], "Al13": [9.52, 5.55, 4.86], "Al15": [2.32, 10.91, -0.25], "Al16": [8.26, 2.76, 6.17], "Al19": [1.96, 5.79, 2.95], "Al20": [10.3, 1.51, 8.39], "Al21": [4.41, 7.4, 1.96], "La22": [7.41, 7.45, 2.85], "La23": [0.82, 6.99, 6.24], "La24": [10.4, 5.26, 1.16], "La26": [1.44, 10.15, 8.21], "La27": [10.95, 1.38, 0.77], "La28": [5.05, 8.35, 10.03], "La29": [1.38, 6.19, 9.71], "La31": [7.33, 6.8, 6.71], "La32": [8.94, 7.46, 10.04], "La35": [1.42, 3.48, 6.16], "La36": [4.56, 0.48, 10.07], "La37": [10.13, 4.72, 8.02], "La38": [10.99, 0.38, 5.05], "La39": [4.62, 4.95, 4.87], "La41": [7.87, 2.36, 10.49], "La42": [8.45, 2.76, 3.04], "O43": [1.03, 5.21, 7.82], "O44": [11.05, 5.34, 5.61], "O46": [6.67, 6.6, 10.03], "O47": [0.85, 8.01, 8.32], "O48": [1.76, 5.51, 1.14], "O49": [2.25, 3.68, 10.17], "O50": [6.82, 3.09, 5.19], "O52": [2.71, 10.24, 6.39], "O53": [0.89, 3.01, 1.32], "O54": [5.93, 10.41, 5.61], "O57": [4.21, 2.22, 4.58], "O59": [8.0, 9.23, 6.53], "O60": [3.28, 11.1, 1.18], "O61": [9.57, 2.21, 5.07], "O63": [3.25, 10.2, 9.84], "O64": [5.2, 8.75, 2.74], "O65": [3.67, 3.2, 1.2], "O66": [9.03, 7.34, 4.85], "O69": [10.49, 9.62, 2.33], "O70": [1.56, 1.37, 5.3], "O73": [3.49, 6.59, 3.18], "O74": [3.51, 3.92, 6.65], "O75": [11.01, 7.82, 11.65], "O76": [9.24, 0.58, 2.28], "O78": [9.98, 1.37, 10.1], "O79": [1.65, 0.8, 10.57], "O82": [8.56, 4.69, 6.13], "O83": [6.09, 6.82, 4.66], "O84": [8.32, 6.32, 0.76], "O85": [10.45, 5.49, 10.2], "O86": [7.46, 0.84, 6.45], "O87": [9.3, 3.15, 0.91], "O88": [0.73, 10.11, 11.45], "O89": [0.36, 2.36, 8.33], "O91": [6.59, 0.62, 3.79], "O92": [6.03, 2.24, 8.75], "O95": [7.53, 0.24, 9.53], "O96": [3.63, 8.02, 0.54], "O97": [5.74, 6.45, 1.41], "O99": [5.84, 1.49, 0.43], "O100": [0.59, 6.81, 3.38], "O101": [9.21, 5.01, 3.24], "O102": [3.17, 1.67, 8.44], "O103": [9.29, 6.81, 7.94], "O105": [6.05, 3.18, 2.69], "Au106": [1.67, 7.91, 0.67]}}, {"charge": "+1", "unpaired_electrons": 0, "carriers": "on or beside the defect", "lowest_of_the_charges_tried_at_fermi_levels": "above 1.11 eV and below 3.24 eV", "formation_energy_in_r2scan_ev": 1.96, "correction_included_in_hse06_ev": 0.33, "bonds_of_the_added_Au": "O at 1.98, O at 2.08, La at 2.87, Al at 3.00 Å", "other_minima": [{"uncorrected_energy_over_this_in_hse06_ev": 0.16, "unpaired_electrons": 0}], "unpaired_electrons_tried_in_either_method": [0, 2], "starts": {"HSE06": 3, "r²SCAN": 19}, "largest_force_ev_per_angstrom": 0.017, "relaxed_positions_of_atoms_that_moved_over_0.15_angstrom": {"Al4": [6.72, 5.74, 11.61], "Al5": [5.82, 2.15, 4.14], "Al8": [6.77, 0.82, 8.04], "Al9": [10.69, 9.63, 0.43], "Al11": [7.38, 11.34, 5.14], "Al13": [9.54, 5.54, 4.87], "Al15": [2.27, 10.95, -0.25], "Al16": [8.27, 2.79, 6.16], "Al21": [4.46, 7.37, 1.99], "La22": [7.44, 7.44, 2.89], "La23": [0.86, 6.99, 6.26], "La24": [10.45, 5.23, 1.2], "La26": [1.39, 10.15, 8.25], "La27": [10.93, 1.36, 0.77], "La28": [5.04, 8.4, 10.0], "La29": [1.37, 6.21, 9.8], "La31": [7.34, 6.81, 6.73], "La32": [8.95, 7.48, 10.11], "La35": [1.44, 3.5, 6.17], "La36": [4.52, 0.51, 10.09], "La37": [10.15, 4.74, 8.05], "La38": [10.99, 0.38, 5.05], "La39": [4.61, 4.97, 4.85], "La41": [7.86, 2.39, 10.48], "La42": [8.43, 2.75, 3.03], "O43": [1.03, 5.23, 7.85], "O44": [11.07, 5.35, 5.63], "O45": [5.44, 5.59, 7.19], "O46": [6.65, 6.66, 10.14], "O47": [0.85, 8.02, 8.3], "O48": [1.74, 5.35, 1.14], "O49": [2.25, 3.69, 10.17], "O50": [6.82, 3.09, 5.19], "O52": [2.69, 10.25, 6.42], "O53": [0.89, 2.91, 1.34], "O54": [5.94, 10.41, 5.62], "O57": [4.2, 2.21, 4.63], "O59": [8.02, 9.24, 6.52], "O60": [3.24, 11.08, 1.18], "O61": [9.56, 2.21, 5.06], "O63": [3.23, 10.25, 9.83], "O64": [5.24, 8.73, 2.79], "O65": [3.67, 3.09, 1.17], "O66": [9.04, 7.32, 4.86], "O69": [10.53, 9.62, 2.27], "O70": [1.55, 1.37, 5.32], "O73": [3.48, 6.58, 3.18], "O75": [11.18, 7.95, 11.47], "O76": [9.22, 0.57, 2.29], "O78": [9.99, 1.48, 10.08], "O79": [1.76, 0.88, 10.58], "O82": [8.57, 4.7, 6.14], "O83": [6.1, 6.81, 4.69], "O84": [8.34, 6.32, 0.8], "O85": [10.45, 5.49, 10.25], "O86": [7.45, 0.83, 6.45], "O87": [9.26, 3.17, 0.93], "O88": [0.55, 10.46, 11.3], "O91": [6.57, 0.61, 3.79], "O92": [6.02, 2.25, 8.76], "O93": [3.21, 6.94, 6.03], "O95": [7.57, 0.25, 9.5], "O96": [3.83, 8.05, 0.54], "O97": [5.78, 6.34, 1.57], "O99": [5.89, 1.49, 0.42], "O100": [0.57, 6.77, 3.32], "O101": [9.22, 4.99, 3.26], "O103": [9.26, 6.8, 8.01], "O105": [6.02, 3.16, 2.71], "Au106": [1.85, 8.09, 0.58]}}, {"charge": "0", "unpaired_electrons": 1, "carriers": "on or beside the defect", "formation_energy_in_r2scan_ev": 4.62, "bonds_of_the_added_Au": "O at 2.20, Al at 2.76, Al at 2.81, Al at 2.81, Al at 2.86 Å", "atoms_with_most_spin": [{"atom": "Au106", "spin": 0.37}, {"atom": "O96", "spin": 0.15, "from_the_added_atom_angstrom": 2.2, "bonds": "Al at 1.76, Au at 2.20, La at 2.39, La at 2.64 Å"}, {"atom": "O58", "spin": 0.11, "from_the_added_atom_angstrom": 2.6, "bonds": "Al at 1.76, Al at 1.77, La at 2.61 Å"}, {"atom": "O88", "spin": 0.1, "from_the_added_atom_angstrom": 2.7, "bonds": "Al at 1.79, Al at 1.81, La at 2.56, La at 3.05 Å"}], "unpaired_electrons_tried_in_either_method": [1], "starts": {"HSE06": 1, "r²SCAN": 23}, "largest_force_ev_per_angstrom": 0.027, "relaxed_positions_of_atoms_that_moved_over_0.15_angstrom": {"Al2": [6.51, 9.73, 7.33], "Al4": [6.66, 5.69, 11.7], "Al5": [5.87, 2.21, 4.18], "Al8": [6.81, 0.84, 8.08], "Al11": [7.41, 11.34, 5.15], "Al13": [9.71, 5.6, 4.78], "Al15": [2.27, 10.87, -0.2], "Al16": [8.38, 2.88, 6.15], "Al21": [4.33, 7.19, 1.84], "La22": [7.3, 7.54, 2.84], "La23": [0.95, 7.13, 6.52], "La26": [1.49, 10.36, 8.32], "La27": [10.9, 1.24, 0.73], "La28": [5.04, 8.42, 9.99], "La32": [8.76, 7.47, 10.07], "La36": [4.57, 0.5, 10.1], "La37": [10.21, 4.85, 8.07], "La38": [11.01, 0.34, 5.02], "La42": [8.49, 2.7, 3.04], "O44": [11.18, 5.53, 5.69], "O46": [6.52, 6.64, 10.25], "O47": [1.06, 8.22, 8.51], "O50": [6.88, 3.09, 5.26], "O51": [5.78, 11.3, 7.98], "O52": [2.77, 10.28, 6.48], "O53": [0.92, 2.76, 1.26], "O54": [5.97, 10.39, 5.59], "O57": [4.23, 2.27, 4.61], "O58": [1.87, 9.3, 3.65], "O59": [8.02, 9.16, 6.51], "O60": [3.2, 11.23, 1.23], "O61": [9.64, 2.21, 5.07], "O63": [3.32, 10.18, 9.94], "O65": [3.65, 3.36, 1.36], "O66": [8.98, 7.31, 4.74], "O70": [1.56, 1.4, 5.31], "O75": [10.87, 7.63, 11.25], "O76": [9.27, 0.52, 2.36], "O79": [1.69, 0.73, 10.44], "O82": [8.72, 4.74, 6.05], "O84": [8.23, 6.38, 0.94], "O86": [7.52, 0.73, 6.51], "O87": [9.27, 3.05, 0.94], "O88": [0.55, 10.29, 11.22], "O91": [6.58, 0.65, 3.83], "O92": [6.05, 2.31, 8.7], "O93": [3.25, 6.98, 5.99], "O96": [3.67, 7.36, 0.22], "O97": [5.72, 6.17, 1.7], "O98": [8.92, 10.55, 4.49], "O99": [5.52, 1.41, 0.64], "O100": [0.48, 6.74, 3.31], "O103": [9.32, 6.91, 7.96], "O105": [6.11, 3.2, 2.75], "Au106": [2.03, 8.47, 1.15]}}, {"charge": "−1", "unpaired_electrons": 0, "carriers": "on or beside the defect", "lowest_of_the_charges_tried_at_fermi_levels": "above 3.24 eV", "formation_energy_in_r2scan_ev": 6.66, "correction_included_in_hse06_ev": -0.14, "bonds_of_the_added_Au": "O at 2.43, Al at 2.57, Al at 2.64, Al at 2.72, Al at 2.77, Al at 2.80 Å", "unpaired_electrons_tried_in_either_method": [0], "starts": {"HSE06": 1, "r²SCAN": 15}, "largest_force_ev_per_angstrom": 0.027, "relaxed_positions_of_atoms_that_moved_over_0.15_angstrom": {"Al1": [4.35, 6.86, 7.32], "Al2": [6.5, 9.72, 7.35], "Al4": [6.67, 5.69, 11.71], "Al9": [10.76, 9.38, 0.41], "Al11": [7.4, 11.32, 5.16], "Al13": [9.73, 5.61, 4.78], "Al15": [2.26, 10.83, -0.12], "Al16": [8.43, 2.89, 6.13], "Al21": [4.32, 7.17, 1.79], "La22": [7.28, 7.54, 2.84], "La23": [0.96, 7.16, 6.55], "La26": [1.47, 10.39, 8.41], "La27": [10.89, 1.23, 0.72], "La28": [5.03, 8.38, 10.0], "La29": [1.69, 6.59, 10.11], "La32": [8.78, 7.48, 10.08], "La33": [4.42, 4.0, 8.58], "La35": [1.37, 3.51, 6.11], "La36": [4.52, 0.48, 10.14], "La37": [10.24, 4.86, 8.09], "La38": [11.08, 0.25, 5.03], "La40": [2.44, 1.93, 3.05], "La42": [8.52, 2.67, 3.05], "O44": [11.2, 5.56, 5.7], "O46": [6.56, 6.63, 10.25], "O47": [1.06, 8.24, 8.55], "O50": [6.92, 3.06, 5.26], "O52": [2.8, 10.32, 6.59], "O53": [0.94, 2.74, 1.26], "O54": [5.95, 10.39, 5.61], "O57": [4.24, 2.26, 4.59], "O58": [1.8, 9.41, 3.94], "O59": [8.0, 9.14, 6.5], "O60": [3.2, 11.42, 1.23], "O61": [9.67, 2.17, 5.08], "O62": [5.35, 8.32, 7.39], "O63": [3.32, 10.14, 10.02], "O64": [5.03, 8.67, 2.47], "O65": [3.67, 3.35, 1.36], "O66": [8.96, 7.28, 4.72], "O70": [1.59, 1.38, 5.29], "O71": [3.71, 6.56, 8.88], "O75": [10.89, 7.65, 11.26], "O76": [9.23, 0.51, 2.31], "O79": [1.71, 0.7, 10.4], "O82": [8.74, 4.74, 6.04], "O84": [8.23, 6.37, 0.95], "O87": [9.27, 3.05, 0.94], "O88": [0.49, 10.35, 11.14], "O91": [6.58, 0.63, 3.84], "O92": [6.05, 2.31, 8.71], "O93": [3.25, 6.98, 5.98], "O96": [3.74, 7.23, 0.14], "O97": [5.73, 6.15, 1.72], "O98": [8.91, 10.54, 4.49], "O99": [5.54, 1.41, 0.64], "O100": [0.51, 6.76, 3.33], "O103": [9.31, 6.91, 7.96], "O105": [6.14, 3.19, 2.75], "Au106": [2.06, 8.58, 1.25]}}]}